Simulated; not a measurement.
{"formula": "Y3ScO6", "space_group": "R-3", "property": "vacancy", "of": {"defect": "Sc vacancy", "site": ["Sc", "3a", 0, 0, 0], "charge": 0}, "method": {"name": "r²SCAN supercell, relaxed in a fixed cell", "program": "dft", "known_error": "In 25 pure metals the vacancy's energy was 0.3 eV from the measured one on average and up to 1.1 eV off, and five vacancies other than O's in compounds with a gap were 0.2 to 1.1 eV too low; no alloy or metallic compound was checked, and of magnetic compounds only two oxides, whose O vacancies were 0.3 and 0.9 eV too high."}, "notes": ["It is in a supercell of 80 atoms that repeats every 11.0 Å.", "In the compound the chemical potential of Sc is at most its element's, and wherever it is lower, the vacancy costs less by as much.", "Only the neutral defect was calculated, though in a crystal with a gap a charged one may cost less.", "An element's sites are numbered in the order in which the structure lists them.", "The remaining notes are on the crystal's structure and ground state.", "The gap in r²SCAN is typically 20 to 30% too narrow, by our tests."], "caution": "Some of these results are doubtful; see the notes after them.", "values": {"formation_energy_with_its_atom_put_in_its_element_eV": 14.25, "the_same_with_no_atom_moved_eV": 15.5, "element_as": "hcp Sc (space group P6_3/mmc, ferromagnetic in r²SCAN, unlike the real metal; the moments lower that metal by about 40 meV per Sc atom)", "change_of_net_moment_muB": 1.0}, "structure": {"cell": {"a": 9.444, "c": 10.956}, "sites": [["Y", "18f", 0.0412, 0.267, 0.2058], ["Sc", "3a", 0, 0, 0], ["Sc", "3b", 0, 0, 0.5], ["O", "18f", 0.0278, 0.1856, 0.8797], ["O", "18f", 0.0274, 0.2092, 0.4033]], "relaxed_in": "r²SCAN", "starting_structure": "a calculated one from the Materials Cloud three-dimensional crystals database, as copied in the data set Massive Atomic Diversity"}, "ground_state": {"method": "r²SCAN", "program": "dft", "energy_above_hull_meV_per_atom": 0, "magnetic_order": "none"}, "notes_on_the_results": {"notes": ["Of the sites that DFT relaxed, the cheapest is Sc1.", "Relaxing moves the nearest atoms: 6 O by between 0.34 Å inwards and 0.20 Å outwards. That counts only the distance from the site, and the whole move is up to 1.51 Å. The distances that shorten by 0.4 Å or more, to under 3.6 Å, are 1 O–O from 3.10 to 1.34 Å, 1 O–Y from 3.64 to 2.60 Å, 1 O–Y from 4.34 to 3.06 Å, 1 O–O from 3.46 to 2.80 Å and 1 O–O from 4.53 to 3.22 Å.", "The crystal's gap in r²SCAN is 5.20 eV, and the vacancy leaves 1.0 empty states in it, about 1.1 eV above the valence band, and 2.0 empty states in it, about 4.5 eV above the valence band. Its filled levels lie up to about 0.3 eV above the valence band.", "Many real oxides, nitrides and halides trap a hole on one or two anions beside a cation's vacancy, and a functional without exact exchange tends to spread it. So such a vacancy's empty levels may lie much deeper in the gap, and nothing here shows that it is a shallow acceptor.", "One O lies 6.4 Å away, about as far as the supercell reaches, yet its bond to one Y, which is 4.1 Å from the defect, goes from 2.28 to 2.17 Å. So the distortion may be that of the defect and its copies together, and a lone one's may differ. A learned potential (PET-OMat) gave DFT its first guesses. It also pushed the atoms around this vacancy to look for other minima, and the lowest that it reached in that way led DFT to the form that counts. Such a search can miss a still lower one. Four further starting structures for DFT had a new bond between two of the vacancy's anions. Those gave no clearly lower form. Also relaxed: Sc2 from a starting structure with bonded anions, 0.39 eV higher (its largest move is O's 1.85 Å and its shortest new contact is O–O at 1.34 Å); Sc1 from a starting structure with bonded anions, 0.50 eV higher (its largest move is O's 0.88 Å, its shortest new contact is O–O at 1.34 Å and its highest filled level lies about 0.5 eV above the valence band); Sc1 from its first guess, 0.69 eV higher (its largest move is O's 0.15 Å and its highest filled level lies about 0.4 eV above the valence band); Sc2 from a pushed guess, 0.70 eV higher; Sc2 from its first guess, 1.00 eV higher."]}, "run_times": {"this_property": ["The learned potential PET-OMat, relaxations of a supercell with a vacancy (79 atoms, 2 defect positions): 39 s on 16 vCPUs (AMD EPYC).", "r²SCAN relaxation in a fixed cell, 17 runs (4 k-points): from 19 s (79 atoms, 4 steps) to 1.8 min (79 atoms, spin-polarised, 10 steps) on 16 vCPUs (AMD EPYC), summing to 15 min.", "r²SCAN single point, 23 runs (79 atoms, spin-polarised): from 23 s (4 k-points) to 2.8 min (3×3×3 k-mesh) on 16 vCPUs (AMD EPYC), summing to 17 min.", "r²SCAN single point, 2 runs (20 atoms): 6 s (16 k-points) and 9 s (108 k-points) on 4 vCPUs (Intel Xeon 6975P-C).", "Together these used 8.8 vCPU-hours.", "Its runs, timed or not, include those on the perfect crystal, but not any shared ones behind its element's energy."]}}